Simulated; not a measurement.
{"film": "amorphous In–Ge oxide (In:Ge = 5:1)", "defect": "one added H", "series": "Added H atoms in amorphous In–Ge oxide (In:Ge = 5:1), from site to site", "method": "Plane-wave PAW DFT in our DFT code, at the one k-point (¼, ¼, ¼) and at the film's own fixed lattice. r²SCAN found the structures, with the middle of a smooth cutoff at 330 eV in the searches and then at 540 eV. HSE06, DD-PBE0 and HISS are single points at those structures, at 510 eV. DD-PBE0 has 1/ε∞ = 0.26 of exact exchange, by the film's calculated ε∞, and HISS is a double range-separated hybrid. An even number of electrons was relaxed without spin, and then tested for a lower magnetic state in r²SCAN, but in the hybrids only at saddles with a narrow gap. \"HSE06, relaxed\" is no single point, but has each structure converged again in HSE06. At each charge DFT relaxed starting structures about the site, and for a full shell that stayed there a learned potential proposed more. The lowest form at the site was taken, which needn't be the lowest in the cell. Where hops were searched, it then settled, step by step, into any lower minimum that it reaches with its electrons kept, either over less than 0.2 eV or, if that minimum is no hop away, by a way no higher than its lowest hop. Values are for the settled form unless they say otherwise. H was searched throughout one sphere, of radius 3.5 Å about an O, so its forms lie at different places. At +1 it's a hydroxyl. At −1 it was searched as H⁻ on metal, and separately as a hydroxyl beside two electrons that metals trap within 4.2 Å of the H, and a level takes the lower of those in each method unless it says otherwise. That second search mostly began by drawing two metals together as the O between them made way, or by making room for a lone pair on any Sn, Sb or Ge. It had no learned potential, hops or settling, so how fast its form arises is unknown, and charge 0 wasn't started from it. A formation energy has the Fermi level at the conduction edge, counts O from ½O₂ and H from ½H₂ at rest, and has Kumagai and Oba's correction for a charge's images. A level (q/q′) is the Fermi level at which those charges tie. Levels are counted from the same method's conduction edge in the perfect cell, with its atoms at rest, so a negative one is in the gap and a positive one in the band. That edge is at Γ, from a 2×2×2 mesh. Electrons that spread over more than a quarter of the atoms are the band's, and give no value. Atoms' shares and charges, lengths and harmonic wavenumbers are r²SCAN's. A free energy adds the ideal gas and three modes for each atom that comes or goes, and no other change in the film's vibrations or edges. To see whether the glass itself had relaxed, each full shell's form was undone, with any missing O put back in the best of up to 25 holes. A form one hop away wasn't, and may include such a gain. It's the end of one of the lowest few hops, and others may end lower. A metal counts as bonded to O and to H within 2.65 and 2.45 Å for In and 2.35 and 2.1 Å for Ge. A bond to O is broken or made if it passes that by 0.15 Å on both sides. Coordinates are in Å from the O, the vacant site, the H or the middle of two H.", "film's_making": "The film is modelled by 6 cubic and periodic cells of 155 atoms, with no surface and no hydrogen of their own. They're fully oxidised (In at +3, Ge at +4), so no cation dopes them, and they have no carriers. A learned potential cooled each from a melt, at 30 K/ps from 1,900 to 700 K, at no pressure. Its cations began mixed at random, and cells so small can't show whether they would separate. 1 more of this film's cells was dropped for beginning to crystallise. r²SCAN relaxed the cells to zero pressure, though a cube keeps a shear stress, mostly of 1 to 2 GPa, and aged them: it put a vacancy (neutral, and +2) or a proton at each O, or a hydride beside each metal atom, relaxed, undid that and relaxed again, and kept forms that were over 0.04 eV lower with no O–O or metal–metal bond. A wider search can still find lower ones. A sputtered or ALD film isn't made so, and its structure may differ.", "known_errors": "A random sample of defects was repeated, across some tens of amorphous oxides of In or Sn with various other cations. At the same structures, 34 r²SCAN levels differed in VASP by 0.03 eV, and 70 formation energies by 0.05 (root mean squares; 2 and 4% of the gap). From each method's conduction edge, 136 levels lay on average 0.53 eV higher in r²SCAN than in the RPA with G₀W₀'s edge, and 0.38 higher in HSE06 (20 and 14% of G₀W₀'s gap). DD-PBE0's and HISS's differed from the RPA's by 2 and 4% of it (root mean squares), though their gaps are 19 and 23% wider. None of those was a one-electron level, or that of a hydroxyl's own search. At 16 sites in ten oxides with other cations than In, Ga and Zn, about 50% more starts were added to r²SCAN's search for a hydroxyl at −1. Fourteen kept their energy within 0.05 eV. One came out 0.09 eV higher, and one 0.74 lower, which lowers its level by about a third of r²SCAN's gap. The following tests are of the same methods in amorphous In–Ga–Zn oxides. At 34 sites r²SCAN's search was repeated with twice the effort and another seed. Of their 60 forms, 49 kept their energy within 0.05 eV. Seven came out lower, by up to 0.4 eV (about 30% of r²SCAN's gap), and four higher, by up to 0.75. Forms in five compositions were relaxed again in cells eight times as large, in r²SCAN at the lower cutoff and with no new search. Some bare vacancies then gave their electrons to the band, and fell by 0.4 to 1.5 eV (30% of r²SCAN's gap or more), so the small cell can hold forms that a film wouldn't. They were all three neutral ones whose filled level lay within 0.3 eV of the conduction edge, three of 13 from there to 0.7, and seven of nine at +1 within 0.6, but none of 13 deeper forms. With electrons kept at the defect, 39 levels moved by 0.05 eV (root mean square; 4% of that gap), and 81 formation energies by 0.06, but 20 others, in which more than five atoms move over 0.5 Å, by 0.18 (15%). Those tests were made before the hydroxyl was searched at −1. With about twice the starts its energy stayed within 0.05 eV at 17 of 24 sites, fell at six, by up to 0.3 eV (about 25% of r²SCAN's gap), and rose at one, by 0.4. A site then also starts from the whole cell's other minima, which lowered about one in eight, by a median of 0.3 eV and up to 1.2. Others may be missed by as much. In cells eight times as large, 20 forms with two electrons trapped beside one H were relaxed again too. Five of the nine whose filled level lay over r²SCAN's conduction edge or within 0.3 eV of it gave them to the band, but none of 11 deeper ones. With their electrons kept, their levels moved by 0.05 eV (root mean square; 3% of r²SCAN's gap). With the hydroxyl, 13 r²SCAN levels differed in VASP by 0.02 eV (2% of the gap), and 11 lay on average 0.57 eV over the RPA's, HSE06's 0.36 over, DD-PBE0's 0.04 under and HISS's 0.06 over (19, 12, 1 and 2% of G₀W₀'s gap). The correction for images puts its whole charge at the H, which by a model of two point charges lowers its level by about 0.02 eV.", "lab_check": "Nothing that this method gives for defects in this film has been checked against measurements. Against six measured amorphous oxides with Sn or Mg, HSE06's gaps were on average 31% too narrow, and HISS's and DD-PBE0's 12 and 15% off (root mean squares). What follows is of the same method in oxides of In, Ga and Zn alone. We found no measured thermodynamic level or formation energy of this defect in an amorphous film, so those and their trends with composition are unchecked. r²SCAN and HSE06 make H a shallow donor in crystalline ZnO, In₂O₃ and β-Ga₂O₃, as H or muonium is observed to be, while DD-PBE0 and HISS put its (+1/−1) level 0.3 eV under β-Ga₂O₃'s conduction edge. In dense amorphous InGaZnO₄ each method makes the lowest H⁺ stabler than the lowest H⁻ up to the conduction edge, in all eight cells, and in HSE06 no neutral atom was stable at any of 58 sites, as measured carriers and muons imply. A hydroxyl beside two trapped electrons, which was searched after that check, is stabler than the cell's lowest H⁺ at the edge in one of them in DD-PBE0 and HISS, and in none in r²SCAN or HSE06. With no bar set, H⁻'s filled level there (at the 50 or so sites where it stood out from the valence band) was on average 27% shallower in HSE06 than a measured state that grows with H but may be OH's, and 3 to 6% deeper in HISS and DD-PBE0. Five of hydrogen's harmonic wavenumbers in crystalline ZnO and In₂O₃ were 5.3% from measured ones in r²SCAN (root mean square, with the stretches' anharmonicity taken out), which just misses our bar of 5%. HSE06's gap of amorphous InGaZnO₄ is 21% under measured ones, and DD-PBE0's and HISS's are 8 to 9% over.", "cell": {"atoms": "In50 Ge10 O95", "side_Å": 12.7, "film's_density_g/cm³": 6.45}, "site": "cell 6, site 65, an O that was chosen at random, apart from its cell's others", "cell's_gap_eV": {"r²SCAN": 1.12, "HSE06": 2.08, "DD-PBE0": 2.87, "HISS": 3.01, "HSE06, relaxed": 2.17}, "calculated_static_permittivity_in_the_correction": 15.0, "charges": [{"charge": "+1", "starting_structures": "53, of which 16 went to another place or bonding", "hydrogen_is": "a hydroxyl", "hydrogen": [{"nearest_O_Å": 0.978, "next_O_Å": 1.92, "between_those_O_Å": 2.85, "nearest_O's_metals": "In at 2.24 Å (6 O), In at 2.26 Å (6 O)", "Bader_charge_e": 0.58}], "from_the_chosen_site_Å": 1.99, "film's_change": {"furthest_move": "O by 0.70 Å", "move_over_0.5_Å": "3 O and 1 In", "bonds_broken": "7 In–O", "bonds_made": "5 In–O and 1 Ge–O"}, "atoms_within_3.5_Å_xyz": "H 0.00 0.00 0.00; O -0.23 -0.23 0.92; O -0.21 0.82 -1.73; In -2.19 0.87 -1.14; In 0.97 -2.11 1.28; In -0.09 1.67 2.10; O 1.78 -2.15 -0.64; O 0.00 2.98 0.20; O 2.03 1.35 1.90; O -2.41 -1.52 -1.33; In 1.30 2.53 -1.41; In 1.64 -1.49 -2.51", "H's_wavenumbers_cm⁻¹": [3479, 1009, 778], "formation_energy_eV": {"r²SCAN": -1.18, "HSE06": -1.03, "DD-PBE0": -0.7, "HISS": -0.63, "HSE06, relaxed": -1.0}, "of_which_the_images'_correction_in_r²SCAN_eV": 0.06}, {"charge": "0", "searched_without": "any start from the hydroxyl beside trapped electrons, which with one electron may be a form too, and the lowest", "starting_structures": "2, of which 2 gave electrons to the conduction band", "no_form": "r²SCAN found none here, and the hybrids weren't tried."}, {"charge": "−1", "searched_as": "H⁻ on metal", "starting_structures": "45, of which 5 went to another place or bonding and 12 gave electrons to the conduction band", "hydrogen_is": "H on metal", "hydrogen": [{"nearest_O_Å": 2.453, "its_metals": "In at 1.88 Å (5 O), In at 1.95 Å (6 O)", "Bader_charge_e": -0.44}], "from_the_chosen_site_Å": 3.03, "film's_change": {"furthest_move": "In by 1.12 Å", "move_over_0.5_Å": "2 In and 5 O", "bonds_broken": "8 In–O", "bonds_made": "11 In–O and 1 Ge–O"}, "atoms_within_3.5_Å_xyz": "H 0.00 0.00 0.00; In 1.39 1.11 -0.61; In -1.39 -0.23 -1.34; O -2.29 0.86 0.20; O 2.12 -1.02 -1.11; O -0.75 -2.49 -0.44; O 0.06 1.12 -2.42; O -0.36 -1.24 2.36; O 2.22 0.95 1.38; Ge 0.90 -2.36 -1.25; O 0.09 3.01 -0.35; O -0.09 -1.61 -2.63; In 1.10 0.11 2.91; O 1.57 -2.97 0.41", "H's_wavenumbers_cm⁻¹": [1372, 1092, 736], "highest_filled_Kohn–Sham_level_with_over_8%_on_H,_where_near_or_over_the_valence_edge_eV": {"r²SCAN": -0.96, "HSE06": -1.77, "DD-PBE0": -2.53, "HISS": -2.57, "HSE06, relaxed": -1.85}, "formation_energy_eV": {"r²SCAN": 1.47, "HSE06": 1.54, "DD-PBE0": 1.21, "HISS": 1.43, "HSE06, relaxed": 1.46}, "of_which_the_images'_correction_in_r²SCAN_eV": 0.06}, {"charge": "−1", "searched_as": "a hydroxyl beside two trapped electrons", "starting_structures": "98, of which 25 went to another place or bonding, 53 gave electrons to the conduction band and 3 trapped their charge elsewhere in the film", "hydrogen_is": "a hydroxyl", "hydrogen": [{"nearest_O_Å": 0.967, "next_O_Å": 2.47, "between_those_O_Å": 3.41, "nearest_O's_metals": "In at 2.17 Å (5 O), In at 2.26 Å (6 O)", "Bader_charge_e": 0.56}], "trapped_electrons": {"in_a_bond_or_lone_pair_whose_level_is_mixed_with_r²SCAN's_highest_valence_state,_or_lies_under_it": "Ge with 3 O (and gains 0.92 e), In with 3 O (and gains 0.27 e)", "closest_of_those_metals": "Ge–In at 2.66 Å, against 3.37 in the perfect film"}, "from_the_chosen_site_Å": 3.37, "film's_change": {"furthest_move": "O by 3.19 Å", "move_over_0.5_Å": "2 O and 1 In", "bonds_broken": "3 In–O and 1 Ge–O", "bonds_made": "3 In–O"}, "atoms_within_3.5_Å_xyz": "H 0.00 0.00 0.00; O 0.46 0.02 -0.85; O -0.61 -0.29 2.37; O -1.39 -2.25 0.30; In 1.93 1.61 -1.03; In 1.98 -1.65 -0.90; O 0.78 2.16 1.93; O 3.07 0.05 -0.24; O 0.15 2.81 -1.45; O 1.89 -2.27 1.19; Ge 0.64 0.79 3.03; O 0.35 -2.57 -1.98; In 0.07 -2.60 2.15; In -0.59 3.33 0.47; O -2.24 2.34 1.15", "H's_wavenumbers_cm⁻¹": [3734, 745, 541], "trapped_electrons'_Kohn–Sham_level_eV": {"HISS": -2.8}, "formation_energy_eV": {"r²SCAN": 1.07, "HSE06": 1.0, "DD-PBE0": 0.67, "HISS": 0.74, "HSE06, relaxed": 0.98}, "of_which_the_images'_correction_in_r²SCAN_eV": 0.08, "to_add_for_a_free_energy_eV": {"for its H, against 0.05 bar of H₂": {"100 °C": 0.42}}, "relaxed_at_+1,_in_r²SCAN_at_the_lower_cutoff": {"over_the_form_given_at_+1_eV": 3.43, "film's_furthest_atom_from_its_first_place_Å": 3.21}}], "level_(+1/−1)_from_the_conduction_edge_eV": {"r²SCAN": 1.12, "HSE06": 1.02, "DD-PBE0": 0.68, "HISS": 0.69, "HSE06, relaxed": 0.99}, "that_level_with_each_form_at_−1_eV": {"searched as H⁻ on metal": {"r²SCAN": 1.32, "HSE06": 1.29, "DD-PBE0": 0.95, "HISS": 1.03, "HSE06, relaxed": 1.23}, "searched as a hydroxyl beside two trapped electrons": {"r²SCAN": 1.12, "HSE06": 1.02, "DD-PBE0": 0.68, "HISS": 0.69, "HSE06, relaxed": 0.99}}, "stable_charge_at_the_conduction_edge,_before_any_hop": {"r²SCAN": "+1", "HSE06": "+1", "DD-PBE0": "+1", "HISS": "+1", "HSE06, relaxed": "+1"}, "those_methods_agree_on_it": true, "notes": ["In the first form at −1, the film doesn't go back once the defect is undone, but in r²SCAN stays 0.19 eV over where it began.", "In the second form at −1, the film doesn't go back once the defect is undone, but in r²SCAN stays 3.65 eV over where it began."], "note_on_the_runs": "A run of rough relaxations has up to four, with the time of all and the steps of the longest.", "run_times": ["rough r²SCAN relaxations of a search, in our DFT code, 60 runs (155 to 156 atoms): 79 to 1,664 s each on 4 vCPUs (AMD EPYC, AMD EPYC 9755, Intel Xeon).", "relaxations with a learned potential, and not DFT, 2 runs (156 atoms): 7 s each on one shared H100.", "r²SCAN relaxation and single point, in our DFT code, 6 runs (155 to 156 atoms): 184 to 261 s each on 8 vCPUs (AMD EPYC 9755).", "single points in HSE06, DD-PBE0, HISS, with the search for lower states, in our DFT code, 4 runs (155 to 156 atoms): 35 to 41 s each on one H100.", "HSE06 relaxation and single point, in our DFT code, 4 runs (155 to 156 atoms): 22 to 40 s each on one H100.", "r²SCAN force constants by finite differences, in our DFT code, 3 runs (156 atoms): 213 to 568 s each on 8 vCPUs (AMD EPYC 9755).", "the molecule H₂ in each method, in our DFT code (2 atoms): 46 s on one H200.", "single points in r²SCAN, HSE06, DD-PBE0, HISS, with the search for lower states, in our DFT code (155 atoms): 114 s on one H100.", "single points in HSE06, with the search for lower states, in our DFT code (155 atoms): 34 s on one H100."]}